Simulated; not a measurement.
{"formula": "Zr4BTe4", "space_group": "C2/m", "property": "electric field gradients and quadrupole couplings", "method": {"name": "r²SCAN", "program": "dft", "known_error": "In our tests on 74 crystals, 83 quadrupole couplings of various elements lay typically 10% from the measured ones, and within 25% four times in five, though small ones can be far off."}, "notes": ["The gradients are for atoms at rest. Vzz is the tensor's principal value of largest size. A coupling is the size of eQVzz/h, for the isotope's tabulated quadrupole moment Q (Stone, IAEA, INDC(NDS)-0833, 2021). A site's number counts its element's sites in the structure's order.", "Spin–orbit coupling is left out, which can move the gradients at and beside Te. In our tests it moved some heavy elements' by next to nothing, and Bi's in Bi₂Se₃ by over half."], "caution": "Some of these results are doubtful; see the notes after them.", "values": {"sites": {"Zr1": {"Vzz_1e21_V_per_m2": -2.93, "asymmetry": 0.33, "isotope": "91Zr", "quadrupole_coupling_size_MHz": 12.5, "highest_NQR_line_MHz": 3.67}, "Zr2": {"Vzz_1e21_V_per_m2": 1.5, "asymmetry": 0.22, "isotope": "91Zr", "quadrupole_coupling_size_MHz": 6.39, "highest_NQR_line_MHz": 1.9}, "B": {"Vzz_1e21_V_per_m2": -0.26, "asymmetry": 0.16, "Vzz_axis": "towards a neighbouring Zr", "isotope": "11B", "quadrupole_coupling_size_MHz": 0.254, "highest_NQR_line_MHz": 0.127}, "Te1": {"Vzz_1e21_V_per_m2": -6.36, "asymmetry": 0.85}, "Te2": {"Vzz_1e21_V_per_m2": 4.16, "asymmetry": 0.12}}}, "structure": {"cell": {"a": 13.587, "b": 3.824, "c": 10.005, "beta": 121.17}, "sites": [["Zr", "4i", 0.1699, 0, 0.2501], ["Zr", "4i", 0.4256, 0, 0.0792], ["B", "2a", 0, 0, 0], ["Te", "4i", 0.1901, 0, 0.8006], ["Te", "4i", 0.3955, 0, 0.5933]], "relaxed_in": "r²SCAN", "starting_structure": "a guess, made by putting other elements into another crystal's structure, and relaxing or resizing it with learned potentials"}, "ground_state": {"method": "r²SCAN", "program": "dft", "energy_above_hull_meV_per_atom": 9, "magnetic_order": "none"}, "notes_on_the_results": {"notes": ["By Löwdin's projections, B's p orbital along the axis of Vzz holds 0.96 electrons, and the two across it 0.94 each on average. These counts move charge from anions to cations, so they compare only between sites with like neighbours, and to about 0.03 electron. In our tests an imbalance of under 0.2 electron followed the gradient poorly.", "At Zr1, Zr2, Te1 and Te2, a coarser mesh of k-points may change the gradient by up to a quarter, or by 0.04 × 10²¹ V/m² where it is small.", "Where the asymmetry is near 1, Vzz's sign and axis say little."]}, "run_times": {"this_property": ["r²SCAN single point with electric field gradients, 2 runs (9 atoms): 23 s (864 k-points) and 31 s (1,800 k-points) on 16 vCPUs (AMD EPYC).", "r²SCAN single point (9 atoms, 432 k-points): 17 s on 16 vCPUs (AMD EPYC).", "Together these used 19 vCPU-minutes."]}}